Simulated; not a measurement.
{"formula": "Ac3SbN2", "space_group": "Cmcm", "property": "orbital make-up of the electronic states", "method": {"name": "r²SCAN+rVV10, with Löwdin's projections of the states", "program": "our DFT code", "known_error": "In our tests on 61 crystals, our DFT code and VASP agreed within 0.05 eV on a centre and 1 point on a share nine times in ten, but another choice of orbitals often changes a share by 10 to 60% of itself, and typically moves a centre by 0.1 eV, or by 0.3 for an early metal's d and 0.7 for a metal's p."}, "notes": ["Our DFT code projects the states on free atoms' orbitals, made orthogonal by Löwdin's method, and our own script averages over energy, so counts and shares are approximate.", "A shell's centre is the mean energy of the middle 80% of its filled states, over all its element's atoms, and its marks are the means around their 10% and 90% points. Its count includes its share of the bonds, so a formally empty shell has one too.", "What a shell has below the lowest energy that is counted, as in the 2s bands of N, O and F, is left out, so its count can be short.", "Energies are from the valence-band top, and states are counted down to −12 eV, or −17 for Sb 5s. A shell may have gaps between its marks, so its centre is a mean and needn't be a level. Weight in a distant band can pull a mark far out, and the centre too.", "The shares of the highest filled and the lowest empty state are means over any states that are degenerate with them. Those within 0.3 eV can differ, since a flatter band nearby can outweigh that state.", "The rest of the states lies in shells that aren't named, such as most elements' outer s, or in no orbital, as between the atoms. Most metals' empty p shells aren't projected on, so their neighbours' counts and shares take in part of that weight.", "The d shell of Ac is wide enough to take in part of the neighbours' states, so its weight in the filled states can be too high.", "The f shell of Ac is empty in the free atom, so its count is mixed in from other states, and its weight in the filled states depends much on the projection.", "r²SCAN puts the empty f levels of Ac too low, so their share of the lowest empty states can be too high.", "These states are calculated without spin–orbit coupling, which would split Sb 5p.", "The remaining notes are on the crystal's structure and ground state.", "The gap in r²SCAN+rVV10 is typically 20 to 30% too narrow, by our tests.", "With spin–orbit coupling a gap in r²SCAN+rVV10 is usually too narrow, so it needn't be nearer the real one than the gap without."], "values": {"filled_shells": {"Ac 6d": {"electrons_per_atom": 1.6, "centre_eV": -2.12, "lower_mark_eV": -7.9, "upper_mark_eV": -0.7}, "Ac 5f": {"electrons_per_atom": 0.4, "centre_eV": -1.94, "lower_mark_eV": -8.8, "upper_mark_eV": -0.4}, "Sb 5s": {"electrons_per_atom": 1.6, "centre_eV": -7.78, "lower_mark_eV": -7.9, "upper_mark_eV": -7.5}, "Sb 5p": {"electrons_per_atom": 3.8, "centre_eV": -0.89, "lower_mark_eV": -2.1, "upper_mark_eV": -0.3}, "N 2p": {"electrons_per_atom": 3.7, "centre_eV": -1.65, "lower_mark_eV": -2.5, "upper_mark_eV": -0.6}}, "shares_within_0.3_eV_of_the_valence_band_top_percent": {"Sb 5p": 54, "N 2p": 21, "Ac 5f": 11, "Ac 6d": 9, "the rest": 5}, "shares_within_0.3_eV_of_the_conduction_band_bottom_percent": {"Ac 6d": 76, "Ac 5f": 8, "N 2p": 3, "Sb 5p": 1, "Sb 5s": 1, "the rest": 12}, "shares_of_the_highest_filled_state_percent": {"Sb 5p": 65, "N 2p": 16, "Ac 5f": 13, "Ac 6d": 4, "the rest": 3}, "shares_of_the_lowest_empty_state_percent": {"Ac 6d": 91, "Ac 5f": 6, "N 2p": 1, "the rest": 2}}, "structure": {"cell": {"a": 9.869, "b": 11.754, "c": 6.148}, "sites": [["Ac", "4c", 0, 0.1015, 0.25], ["Ac", "8g", 0.2163, 0.3944, 0.25], ["Sb", "4c", 0, 0.6813, 0.25], ["N", "8e", 0.1592, 0, 0]], "relaxed_in": "r²SCAN+rVV10", "starting_structure": "a calculated one from the Alexandria database"}, "ground_state": {"method": "r²SCAN+rVV10", "program": "our DFT code", "energy_above_hull_meV_per_atom": 32, "magnetic_order": "none"}, "run_times": {"this_property": ["Our DFT code, r²SCAN+rVV10 single point with density of states (12 atoms, 4×4×4 k-mesh, 576-point k-mesh for the density of states): 58 s on 16 vCPUs (Intel Xeon)."]}}